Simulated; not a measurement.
{"formula": "Y3Al5O12", "space_group": "Ia-3d", "property": "the electronic and static permittivities, Born charges and optical vibrations at Γ", "method": {"name": "the dielectric response, starting from the crystal as relaxed in BLYP", "program": "our DFT code", "run_in": "BLYP", "as_run": ["Our DFT code calculated the response to a field and the vibrations at Γ by perturbation theory in BLYP, for the relaxed crystal."], "by_quantity": ["birefringence: BLYP, of the electrons alone, at long wavelengths; in size", "refractive index: BLYP, of the electrons alone, at long wavelengths"], "in_general": "Perturbation theory gives the electronic permittivity and, except in most magnets, the Born charges. Where it can't take the ground state's functional, another stands in. Harmonic vibrations give the ions' part. Against measurements, r²SCAN's electronic permittivity was typically 5% off (HSE06's 2%), at worst 31% high or 66% low, and the top frequency 3%. Across 120 crystals, r²SCAN's static permittivity was typically 4% off below 20, and 21% above. Our DFT code gives the electrons' response and force constants. A repeat uses VASP. Our own scripts take slopes where runs give only forces or Berry phases, impose symmetry and sum rules, find the modes, and apply Gonze and Lee's formulas."}, "notes": ["Our DFT code calculated the response to a field and the vibrations at Γ by perturbation theory in BLYP, for the relaxed crystal."], "structure": {"cell": {"a": 12.2}, "sites": [["Y", "24c", 0.125, 0, 0.25], ["Al", "16a", 0, 0, 0], ["Al", "24d", 0.375, 0, 0.25], ["O", "96h", 0.0303, 0.0494, 0.6494]], "relaxed_in": "BLYP", "starting_structure": "a measured one from the Crystallography Open Database"}, "values": {"electronic_permittivity": 3.54, "static_permittivity": 12.9, "refractive_index": 1.881, "birefringence": 0, "lowest_optical_vibration_at_Γ_in_cm⁻¹": 108, "highest_vibration_at_Γ_without_the_longitudinal_shift_in_cm⁻¹": 820, "highest_vibration_at_Γ_with_the_longitudinal_shift_in_cm⁻¹": 820}, "notes_on_the_results": {"notes": ["Electronic permittivity ε∞, with the ions held: 3.54. Well below the gap and above the vibrations, the mean gives a refractive index of 1.881.", "Born charges in e, as means over directions: Y +3.66, Al1 +3.06 (principal values +2.88, +2.88 and +3.42), Al2 +2.69 (principal values +2.50, +2.50 and +3.08), O −2.10 (principal values −2.28, −2.10 and −1.91).", "Static permittivity, with the ions free and the cell held: 12.9. Of the 9.38 that the ions add to the mean, 2.55 comes from the vibration at 143 cm⁻¹ (kinetic energy 58% Y, 23% O and 19% Al), 1.40 from that at 403 cm⁻¹ (56% O and 43% Al) and 1.00 from that at 419 cm⁻¹ (67% Al and 31% O). The lowest vibration that adds 0.1 or more is at 108 cm⁻¹ (85% Y), and adds 0.29. The polar vibrations' mean frequency, weighted by what each adds and taken over inverse squares, is 212 cm⁻¹.", "Optical vibrations at Γ, without the longitudinal shift, run from 108 to 820 cm⁻¹, and number 237. The lowest one's kinetic energy is 85% Y, and the highest one's 58% O and 42% Al. With the field that a long polar wave brings, the polar vibrations reach 806 cm⁻¹ at most, so the highest frequency is still the 820 of one that isn't polar."]}, "run_times": {"this_calculation": ["Our DFT code, BLYP DFPT Γ-point phonons, permittivity and Born charges with their ground state (80 atoms, 3×3×3 k-mesh, further k-points of its own for the field's response): 3.7 min on 16 vCPUs (Intel Xeon)."]}}